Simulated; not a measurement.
{"formula": "YRuGa4", "space_group": "Pmma", "property": "plasma frequency and Fermi velocity", "method": {"name": "r²SCAN", "program": "The DFT code and BoltzTraP2 26.3.1", "known_error": "In our tests on 28 metals, its plasma frequencies missed the measured ones by 13% in the median and were mostly too high, most of all in the magnets Fe and FeSn, at 1.7 and 2.6 times the measured."}, "notes": ["BoltzTraP2 interpolated the bands from 440 irreducible k-points. The sums over the Fermi surface are at 300 K, without spin–orbit coupling. The plasma frequency is Drude's, unscreened. All electrons are taken to have one mean free path λ, which isn't calculated. Correlations that make electrons heavier are left out."], "structure": {"cell": {"a": 7.722, "b": 4.05, "c": 6.823}, "sites": [["Y", "2e", 0.25, 0, 0.3712], ["Ru", "2e", 0.25, 0, 0.8009], ["Ga", "2a", 0, 0, 0], ["Ga", "2f", 0.25, 0.5, 0.0475], ["Ga", "4j", 0.0645, 0.5, 0.6788]], "relaxed_in": "r²SCAN", "starting_structure": "a calculated one from the Alexandria database"}, "values": {"plasma_frequency_eV": 3.67, "rms_fermi_velocity_1e5_m_per_s": 5.48, "resistivity_times_mean_free_path_1e-16_ohm_m2": 20.9, "lowest_plasma_frequency_eV": 3.26, "highest_plasma_frequency_eV": 4.33, "resistivity_times_mean_free_path_along_best_axis_1e-16_ohm_m2": 15.6, "resistivity_times_mean_free_path_along_worst_axis_1e-16_ohm_m2": 25.9}, "ground_state": {"method": "r²SCAN", "program": "dft", "energy_above_hull_meV_per_atom": 48, "magnetic_order": "none"}, "notes_on_the_results": {"notes": ["The plasma frequency is 4.33 eV along b, 3.31 along c and 3.26 along a, with a root mean square of 3.67. On their own k-mesh, these sums have 0.31 states per eV and atom at the Fermi level.", "The resistivity times λ is 15.6 × 10⁻¹⁶ Ω m² along b, 24.6 along c and 25.9 along a, with a harmonic mean of 20.9."]}, "run_times": {"this_property": ["r²SCAN single point with band energies, 5 runs (12 atoms, 224 k-points): from 6 s (bands at 75 k-points) to 24 s (bands at 320 k-points) on 16 vCPUs (AMD EPYC), summing to 77 s.", "BoltzTraP2, band interpolation and Boltzmann transport, 3 runs (12 atoms, 8 bands): from 5 s (75 irreducible k-points) to 7 s (168 irreducible k-points) on 4 vCPUs (AMD EPYC), summing to 18 s.", "Together these used 22 vCPU-minutes."]}}